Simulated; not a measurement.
{"material": "amorphous Ge₀.₉Al₀.₁O₁.₉₅ on GaN", "family": "amorphous insulators on GaN and silicon carbide", "design": {"channel": "GaN", "host": "Ge", "guest": "Al", "share": 0.1, "nitrogen": 0}, "what": "one periodic stack of amorphous Ge₀.₉Al₀.₁O₁.₉₅ and GaN(0001), with two interfaces", "formula": "Al4Ga120Ge36H18N120O87", "method": "Quenched from the melt with the learned potential PET-MAD, and partly relaxed in r²SCAN with the channel's inner planes held. The barriers use this stack's line-up, HSE06 edges for the channel, and dielectric-dependent PBE0 edges for the vibrating glass. The channel is two mirrored halves, whose backs are capped with hydrogen and face each other across a gap.", "check_against_measurements": {"summary": "Barriers for holes were compared with 18 photoemission values from three groups, mostly of simple oxides on GaN. A change of insulator within one group's values was 0.63 eV off, against 1.03 eV for predicting no change, but among the metal oxides alone it was hardly better than predicting no change. Barriers for electrons failed the same check (1.6 eV off, no better than no change), and oxynitrides, the interface's own dipole and the other properties are unchecked.", "properties": {"barrier for holes": {"bar": "missed, with an error in a change of 0.63 eV, where 0.5 was allowed and predicting no change gives 1.03", "least_change_taken_as_resolved": "0.65 eV"}}, "failed": {"barrier for electrons": "an error in a change of 1.63 eV, against a bar of 0.50 and 1.60 for predicting no change"}}, "known_limit": "Against 12 measured cases on GaN and SiC, ten of this method's conduction edges were within about 0.8 eV, as often high as low. MgO's was about 3 eV too low, and that of an oxide of Al and Ti 1.5 eV too high. So a change in the barrier for electrons between insulators was no better than predicting none.", "caveats": ["By our own rule, a cell is partly crystallised if its cations' strongest Bragg peak is over half a perfect crystal's. Glassy ones have 0.15 to 0.4 of it, and some lie between.", "The hybrid's gaps of these glasses can miss those of real films by about 2 eV either way. Silica's is 9.9 eV against a measured 8.9 (Afanas'ev and Stesmans, 2000), and MgO's barriers on GaN are 2.3 eV for holes and 0.1 for electrons, against a measured 1.2 and 2.8 (Supardan and colleagues, 2019)."], "quench_ps": 13.8, "partly_crystallised": false, "strongest_bragg_peak_of_the_cations": 0.278, "barriers_ev": {"electrons": 1.338, "holes": 2.263}, "r2scan_gap_at_one_k_point_ev": 2.236, "largest_force_left_ev_angstrom": 0.13, "structure_from_learned_potential": {"lattice_angstrom": [[9.567, 5.524, 0.0], [-9.567, 5.524, 0.0], [0.0, 0.0, 49.508]], "sites_fractional": [["Ga", 0.0028, 0.4993, 0.5682], ["Ga", 0.171, 0.8298, 0.5655], ["Ga", 0.0025, 0.0062, 0.5638], ["Ga", 0.17, 0.3317, 0.565], ["Ga", 0.3335, 0.6628, 0.5689], ["Ga", 0.3314, 0.1631, 0.567], ["Ga", 0.5064, 0.498, 0.5675], ["Ga", 0.6696, 0.8409, 0.5708], ["Ga", 0.4998, 0.9976, 0.56], ["Ga", 0.6767, 0.3333, 0.5676], ["Ga", 0.8372, 0.6759, 0.5667], ["Ga", 0.8206, 0.163, 0.5682], ["N", 0.1679, 0.6614, 0.5537], ["N", 0.3335, 0.9981, 0.5525], ["N", 0.1713, 0.1676, 0.5519], ["N", 0.3403, 0.5014, 0.5541], ["N", 0.4997, 0.8297, 0.5549], ["N", 0.5043, 0.3284, 0.5551], ["N", 0.6697, 0.6713, 0.5543], ["N", 0.8325, 0.9995, 0.5528], ["N", 0.6619, 0.1638, 0.5514], ["N", 0.8391, 0.5088, 0.5552], ["N", 0.0056, 0.8362, 0.554], ["N", 0.997, 0.329, 0.5553], ["Ga", 0.167, 0.6653, 0.5146], ["Ga", 0.3324, 0.0003, 0.5133], ["Ga", 0.1674, 0.1669, 0.5134], ["Ga", 0.3351, 0.5008, 0.5147], ["Ga", 0.5005, 0.8306, 0.5145], ["Ga", 0.5008, 0.3326, 0.5152], ["Ga", 0.6671, 0.6679, 0.5151], ["Ga", 0.8318, 0.9992, 0.5144], ["Ga", 0.6676, 0.1676, 0.5129], ["Ga", 0.8345, 0.5017, 0.515], ["Ga", 0.0002, 0.8333, 0.5142], ["Ga", 0.9989, 0.3322, 0.5151], ["N", 0.0, 0.5, 0.5013], ["N", 0.1667, 0.8333, 0.5013], ["N", 0.0, 0.0, 0.5013], ["N", 0.1667, 0.3333, 0.5013], ["N", 0.3333, 0.6667, 0.5013], ["N", 0.3333, 0.1667, 0.5013], ["N", 0.5, 0.5, 0.5013], ["N", 0.6667, 0.8333, 0.5013], ["N", 0.5, 0.0, 0.5013], ["N", 0.6667, 0.3333, 0.5013], ["N", 0.8333, 0.6667, 0.5013], ["N", 0.8333, 0.1667, 0.5013], ["Ga", 0.0, 0.5, 0.4618], ["Ga", 0.1667, 0.8333, 0.4618], ["Ga", 0.0, 0.0, 0.4618], ["Ga", 0.1667, 0.3333, 0.4618], ["Ga", 0.3333, 0.6667, 0.4618], ["Ga", 0.3333, 0.1667, 0.4618], ["Ga", 0.5, 0.5, 0.4618], ["Ga", 0.6667, 0.8333, 0.4618], ["Ga", 0.5, 0.0, 0.4618], ["Ga", 0.6667, 0.3333, 0.4618], ["Ga", 0.8333, 0.6667, 0.4618], ["Ga", 0.8333, 0.1667, 0.4618], ["N", 0.1667, 0.6667, 0.4489], ["N", 0.3333, 1.0, 0.4489], ["N", 0.1667, 0.1667, 0.4489], ["N", 0.3333, 0.5, 0.4489], ["N", 0.5, 0.8333, 0.4489], ["N", 0.5, 0.3333, 0.4489], ["N", 0.6667, 0.6667, 0.4489], ["N", 0.8333, 1.0, 0.4489], ["N", 0.6667, 0.1667, 0.4489], ["N", 0.8333, 0.5, 0.4489], ["N", 0.0, 0.8333, 0.4489], ["N", 1.0, 0.3333, 0.4489], ["Ga", 0.1667, 0.6667, 0.4093], ["Ga", 0.3333, 1.0, 0.4093], ["Ga", 0.1667, 0.1667, 0.4093], ["Ga", 0.3333, 0.5, 0.4093], ["Ga", 0.5, 0.8333, 0.4093], ["Ga", 0.5, 0.3333, 0.4093], ["Ga", 0.6667, 0.6667, 0.4093], ["Ga", 0.8333, 1.0, 0.4093], ["Ga", 0.6667, 0.1667, 0.4093], ["Ga", 0.8333, 0.5, 0.4093], ["Ga", 0.0, 0.8333, 0.4093], ["Ga", 1.0, 0.3333, 0.4093], ["N", 0.0, 0.5, 0.3964], ["N", 0.1667, 0.8333, 0.3964], ["N", 0.0, 0.0, 0.3964], ["N", 0.1667, 0.3333, 0.3964], ["N", 0.3333, 0.6667, 0.3964], ["N", 0.3333, 0.1667, 0.3964], ["N", 0.5, 0.5, 0.3964], ["N", 0.6667, 0.8333, 0.3964], ["N", 0.5, 0.0, 0.3964], ["N", 0.6667, 0.3333, 0.3964], ["N", 0.8333, 0.6667, 0.3964], ["N", 0.8333, 0.1667, 0.3964], ["Ga", 0.0, 0.5, 0.3569], ["Ga", 0.1667, 0.8333, 0.3569], ["Ga", 0.0, 0.0, 0.3569], ["Ga", 0.1667, 0.3333, 0.3569], ["Ga", 0.3333, 0.6667, 0.3569], ["Ga", 0.3333, 0.1667, 0.3569], ["Ga", 0.5, 0.5, 0.3569], ["Ga", 0.6667, 0.8333, 0.3569], ["Ga", 0.5, 0.0, 0.3569], ["Ga", 0.6667, 0.3333, 0.3569], ["Ga", 0.8333, 0.6667, 0.3569], ["Ga", 0.8333, 0.1667, 0.3569], ["N", 0.1667, 0.6667, 0.344], ["N", 0.3333, 1.0, 0.344], ["N", 0.1667, 0.1667, 0.344], ["N", 0.3333, 0.5, 0.344], ["N", 0.5, 0.8333, 0.344], ["N", 0.5, 0.3333, 0.344], ["N", 0.6667, 0.6667, 0.344], ["N", 0.8333, 1.0, 0.344], ["N", 0.6667, 0.1667, 0.344], ["N", 0.8333, 0.5, 0.344], ["N", 0.0, 0.8333, 0.344], ["N", 1.0, 0.3333, 0.344], ["H", 0.3333, 1.0, 0.3234], ["H", 0.1667, 0.1667, 0.3234], ["H", 0.3333, 0.5, 0.3234], ["H", 0.5, 0.8333, 0.3234], ["H", 0.6667, 0.6667, 0.3234], ["H", 0.6667, 0.1667, 0.3234], ["H", 0.8333, 0.5, 0.3234], ["H", 0.0, 0.8333, 0.3234], ["H", 1.0, 0.3333, 0.3234], ["Ga", 0.0091, 0.5015, 0.0005], ["Ga", 0.1711, 0.8419, 0.0006], ["Ga", 0.9938, 0.9901, 0.0006], ["Ga", 0.165, 0.3256, 0.0004], ["Ga", 0.3393, 0.6684, 0.0005], ["Ga", 0.3333, 0.1604, 0.9975], ["Ga", 0.501, 0.4942, 0.0057], ["Ga", 0.6684, 0.8354, 0.9984], ["Ga", 0.5034, 0.0033, 0.0011], ["Ga", 0.674, 0.3331, 0.0009], ["Ga", 0.838, 0.6643, 0.9993], ["Ga", 0.8363, 0.166, 0.9998], ["N", 0.1752, 0.6738, 0.0127], ["N", 0.3397, 0.0046, 0.0142], ["N", 0.1655, 0.1594, 0.012], ["N", 0.3343, 0.4972, 0.013], ["N", 0.5019, 0.8339, 0.0129], ["N", 0.5058, 0.3307, 0.0134], ["N", 0.6684, 0.6661, 0.0116], ["N", 0.8315, 0.998, 0.0131], ["N", 0.6716, 0.1681, 0.0139], ["N", 0.8399, 0.4989, 0.013], ["N", 0.9986, 0.8266, 0.0143], ["N", 0.0024, 0.3314, 0.0134], ["Ga", 0.1678, 0.6684, 0.0522], ["Ga", 0.3342, 0.001, 0.0527], ["Ga", 0.1667, 0.1651, 0.0518], ["Ga", 0.3321, 0.4996, 0.0531], ["Ga", 0.5004, 0.8338, 0.0523], ["Ga", 0.5005, 0.3309, 0.0529], ["Ga", 0.6688, 0.6687, 0.0523], ["Ga", 0.8332, 0.0001, 0.0522], ["Ga", 0.6677, 0.1669, 0.0527], ["Ga", 0.8344, 0.5, 0.0523], ["Ga", 0.0, 0.8323, 0.0528], ["Ga", 0.9996, 0.3327, 0.0524], ["N", 0.0, 0.5, 0.0654], ["N", 0.1667, 0.8333, 0.0654], ["N", 0.0, 0.0, 0.0654], ["N", 0.1667, 0.3333, 0.0654], ["N", 0.3333, 0.6667, 0.0654], ["N", 0.3333, 0.1667, 0.0654], ["N", 0.5, 0.5, 0.0654], ["N", 0.6667, 0.8333, 0.0654], ["N", 0.5, 0.0, 0.0654], ["N", 0.6667, 0.3333, 0.0654], ["N", 0.8333, 0.6667, 0.0654], ["N", 0.8333, 0.1667, 0.0654], ["Ga", 0.0, 0.5, 0.1049], ["Ga", 0.1667, 0.8333, 0.1049], ["Ga", 0.0, 0.0, 0.1049], ["Ga", 0.1667, 0.3333, 0.1049], ["Ga", 0.3333, 0.6667, 0.1049], ["Ga", 0.3333, 0.1667, 0.1049], ["Ga", 0.5, 0.5, 0.1049], ["Ga", 0.6667, 0.8333, 0.1049], ["Ga", 0.5, 0.0, 0.1049], ["Ga", 0.6667, 0.3333, 0.1049], ["Ga", 0.8333, 0.6667, 0.1049], ["Ga", 0.8333, 0.1667, 0.1049], ["N", 0.1667, 0.6667, 0.1178], ["N", 0.3333, 1.0, 0.1178], ["N", 0.1667, 0.1667, 0.1178], ["N", 0.3333, 0.5, 0.1178], ["N", 0.5, 0.8333, 0.1178], ["N", 0.5, 0.3333, 0.1178], ["N", 0.6667, 0.6667, 0.1178], ["N", 0.8333, 1.0, 0.1178], ["N", 0.6667, 0.1667, 0.1178], ["N", 0.8333, 0.5, 0.1178], ["N", 0.0, 0.8333, 0.1178], ["N", 1.0, 0.3333, 0.1178], ["Ga", 0.1667, 0.6667, 0.1574], ["Ga", 0.3333, 1.0, 0.1574], ["Ga", 0.1667, 0.1667, 0.1574], ["Ga", 0.3333, 0.5, 0.1574], ["Ga", 0.5, 0.8333, 0.1574], ["Ga", 0.5, 0.3333, 0.1574], ["Ga", 0.6667, 0.6667, 0.1574], ["Ga", 0.8333, 1.0, 0.1574], ["Ga", 0.6667, 0.1667, 0.1574], ["Ga", 0.8333, 0.5, 0.1574], ["Ga", 0.0, 0.8333, 0.1574], ["Ga", 1.0, 0.3333, 0.1574], ["N", 0.0, 0.5, 0.1703], ["N", 0.1667, 0.8333, 0.1703], ["N", 0.0, 0.0, 0.1703], ["N", 0.1667, 0.3333, 0.1703], ["N", 0.3333, 0.6667, 0.1703], ["N", 0.3333, 0.1667, 0.1703], ["N", 0.5, 0.5, 0.1703], ["N", 0.6667, 0.8333, 0.1703], ["N", 0.5, 0.0, 0.1703], ["N", 0.6667, 0.3333, 0.1703], ["N", 0.8333, 0.6667, 0.1703], ["N", 0.8333, 0.1667, 0.1703], ["Ga", 0.0, 0.5, 0.2098], ["Ga", 0.1667, 0.8333, 0.2098], ["Ga", 0.0, 0.0, 0.2098], ["Ga", 0.1667, 0.3333, 0.2098], ["Ga", 0.3333, 0.6667, 0.2098], ["Ga", 0.3333, 0.1667, 0.2098], ["Ga", 0.5, 0.5, 0.2098], ["Ga", 0.6667, 0.8333, 0.2098], ["Ga", 0.5, 0.0, 0.2098], ["Ga", 0.6667, 0.3333, 0.2098], ["Ga", 0.8333, 0.6667, 0.2098], ["Ga", 0.8333, 0.1667, 0.2098], ["N", 0.1667, 0.6667, 0.2228], ["N", 0.3333, 1.0, 0.2228], ["N", 0.1667, 0.1667, 0.2228], ["N", 0.3333, 0.5, 0.2228], ["N", 0.5, 0.8333, 0.2228], ["N", 0.5, 0.3333, 0.2228], ["N", 0.6667, 0.6667, 0.2228], ["N", 0.8333, 1.0, 0.2228], ["N", 0.6667, 0.1667, 0.2228], ["N", 0.8333, 0.5, 0.2228], ["N", 0.0, 0.8333, 0.2228], ["N", 1.0, 0.3333, 0.2228], ["H", 0.3333, 1.0, 0.2434], ["H", 0.1667, 0.1667, 0.2434], ["H", 0.3333, 0.5, 0.2434], ["H", 0.5, 0.8333, 0.2434], ["H", 0.6667, 0.6667, 0.2434], ["H", 0.6667, 0.1667, 0.2434], ["H", 0.8333, 0.5, 0.2434], ["H", 0.0, 0.8333, 0.2434], ["H", 1.0, 0.3333, 0.2434], ["O", 0.1785, 0.2882, 0.7031], ["O", 0.6299, 0.4484, 0.8233], ["O", 0.2964, 0.1177, 0.6954], ["O", 0.5641, 0.4859, 0.6023], ["Ge", 0.6563, 0.6423, 0.6192], ["O", 0.8008, 0.9784, 0.8372], ["O", 0.936, 0.9234, 0.9663], ["O", 0.9043, 0.8935, 0.7897], ["Al", 0.7279, 0.9793, 0.7361], ["O", 0.6296, 0.7728, 0.6064], ["O", 0.3876, 0.2301, 0.9049], ["O", 0.2564, 0.5637, 0.697], ["O", 0.1648, 0.3365, 0.9635], ["O", 0.593, 0.6187, 0.7087], ["Ge", 0.5112, 0.495, 0.908], ["Ge", 0.5606, 0.3744, 0.855], ["Ge", 0.6711, 0.6699, 0.7404], ["Ge", 0.8511, 0.4428, 0.6831], ["Ge", 0.1817, 0.6741, 0.6937], ["Ge", 0.3055, 0.2432, 0.9342], ["Ge", 0.539, 0.3618, 0.7688], ["O", 0.8561, 0.7537, 0.7401], ["Ge", 0.9436, 0.894, 0.6242], ["O", 0.2038, 0.7009, 0.6557], ["Ge", 0.7881, 0.0487, 0.629], ["O", 0.2671, 0.8611, 0.6963], ["O", 0.0588, 0.5239, 0.9649], ["O", 0.0466, 0.8159, 0.9209], ["O", 0.605, 0.7793, 0.8031], ["O", 0.5126, 0.0381, 0.9649], ["O", 0.711, 0.4604, 0.6948], ["O", 0.5159, 0.4844, 0.8729], ["O", 0.618, 0.2766, 0.7815], ["Ge", 0.1996, 0.6008, 0.6286], ["O", 0.1952, 0.9317, 0.968], ["Ge", 0.9458, 0.7814, 0.771], ["O", 0.5938, 0.016, 0.8084], ["O", 0.3174, 0.4453, 0.747], ["O", 0.9092, 0.5255, 0.8364], ["Ge", 0.1796, 0.4876, 0.95], ["O", 0.3697, 0.0005, 0.7433], ["O", 0.7733, 0.2195, 0.8389], ["Al", 0.6774, 0.1626, 0.7837], ["O", 0.6916, 0.984, 0.7027], ["O", 0.9724, 0.3938, 0.8767], ["Ge", 0.0716, 0.9371, 0.9466], ["O", 0.4466, 0.8306, 0.9199], ["O", 0.0416, 0.3806, 0.738], ["O", 0.8759, 0.6202, 0.7879], ["O", 0.1248, 0.8456, 0.7695], ["O", 0.9988, 0.0251, 0.6005], ["O", 0.444, 0.3893, 0.6712], ["Ge", 0.3359, 0.1296, 0.7327], ["Ge", 0.2579, 0.8243, 0.7541], ["O", 0.3518, 0.9734, 0.8936], ["Ge", 0.5075, 0.7422, 0.9397], ["O", 0.6202, 0.5434, 0.7655], ["O", 0.3826, 0.2499, 0.9651], ["O", 0.8325, 0.6316, 0.9631], ["Al", 0.3281, 0.1145, 0.8781], ["Ge", 0.775, 0.4926, 0.9415], ["O", 0.3516, 0.6367, 0.9615], ["O", 0.6318, 0.8033, 0.7494], ["O", 0.8409, 0.4308, 0.6485], ["O", 0.625, 0.4553, 0.9247], ["Ge", 0.3692, 0.012, 0.6791], ["O", 0.0866, 0.9102, 0.6416], ["O", 0.8401, 0.9389, 0.6445], ["O", 0.1544, 0.9802, 0.8723], ["Ge", 0.779, 0.8436, 0.8155], ["O", 0.6964, 0.3721, 0.8736], ["Ge", 0.2773, 0.2619, 0.68], ["O", 0.5667, 0.6703, 0.9157], ["Ge", 0.6823, 0.0389, 0.8399], ["Ge", 0.5126, 0.9765, 0.8995], ["O", 0.3769, 0.0223, 0.6447], ["Ge", 0.969, 0.2431, 0.762], ["Ge", 0.6077, 0.5233, 0.682], ["O", 0.8951, 0.4949, 0.9192], ["O", 0.7053, 0.3313, 0.9618], ["Ge", 0.2409, 0.9725, 0.6215], ["O", 0.5355, 0.1182, 0.6918], ["O", 0.0405, 0.5103, 0.6068], ["O", 0.8436, 0.7214, 0.6078], ["O", 0.8186, 0.1615, 0.9628], ["O", 0.6841, 0.0822, 0.6504], ["O", 0.1937, 0.6854, 0.7325], ["O", 0.6369, 0.8359, 0.9624], ["Ge", 0.2519, 0.293, 0.7676], ["O", 0.1036, 0.2638, 0.7843], ["O", 0.7781, 0.3065, 0.5948], ["Ge", 0.8055, 0.581, 0.82], ["O", 0.855, 0.2567, 0.7832], ["O", 0.8981, 0.0854, 0.745], ["O", 0.6448, 0.1291, 0.915], ["O", 0.3528, 0.4193, 0.9266], ["O", 0.5719, 0.963, 0.8676], ["O", 0.8268, 0.2813, 0.6951], ["Ge", 0.6701, 0.1545, 0.9501], ["Ge", 0.1308, 0.2945, 0.6303], ["O", 0.4271, 0.2051, 0.8508], ["O", 0.3345, 0.6622, 0.6057], ["O", 0.1731, 0.516, 0.9158], ["O", 0.6749, 0.6349, 0.654], ["O", 0.7228, 0.0332, 0.5966], ["O", 0.3655, 0.7947, 0.7776], ["O", 0.9405, 0.2308, 0.6279], ["O", 0.2003, 0.1368, 0.7486], ["O", 0.3884, 0.3154, 0.7881], ["O", 0.9976, 0.5867, 0.6957], ["Al", 0.8889, 0.3679, 0.6221], ["O", 0.4838, 0.2946, 0.7354], ["Ge", 0.5449, 0.864, 0.7812], ["Ge", 0.2003, 0.4363, 0.7217], ["Ge", 0.6911, 0.1166, 0.6852], ["O", 0.8021, 0.7246, 0.8349], ["O", 0.1198, 0.6893, 0.8823], ["O", 0.3082, 0.1243, 0.6028], ["Ge", 0.836, 0.375, 0.8564], ["Ge", 0.1522, 0.8523, 0.8924], ["O", 0.1377, 0.1003, 0.9308], ["Ge", 0.0398, 0.5297, 0.9001], ["O", 0.6281, 0.0191, 0.7599], ["O", 0.1739, 0.4498, 0.6466], ["O", 0.1738, 0.193, 0.6512], ["O", 0.2, 0.8269, 0.6018], ["O", 0.2129, 0.3312, 0.6001]]}, "structure_after_r2scan": {"lattice_angstrom": [[9.567, 5.524, 0.0], [-9.567, 5.524, 0.0], [0.0, 0.0, 49.508]], "sites_fractional": [["Ga", 0.0005, 0.5005, 0.5681], ["Ga", 0.17, 0.831, 0.566], ["Ga", 0.0004, 0.0069, 0.5641], ["Ga", 0.1674, 0.3319, 0.5653], ["Ga", 0.3315, 0.6632, 0.5691], ["Ga", 0.3294, 0.163, 0.5669], ["Ga", 0.5042, 0.4978, 0.5673], ["Ga", 0.6661, 0.8392, 0.57], ["Ga", 0.5004, 0.9989, 0.5608], ["Ga", 0.6741, 0.3336, 0.5673], ["Ga", 0.835, 0.6764, 0.5667], ["Ga", 0.8187, 0.1621, 0.5678], ["N", 0.1666, 0.6628, 0.5539], ["N", 0.3333, 0.9985, 0.5528], ["N", 0.1693, 0.1684, 0.552], ["N", 0.338, 0.5014, 0.5544], ["N", 0.4972, 0.8295, 0.5547], ["N", 0.5022, 0.3285, 0.555], ["N", 0.668, 0.6706, 0.5541], ["N", 0.83, 0.9989, 0.5527], ["N", 0.6614, 0.1648, 0.5512], ["N", 0.8374, 0.5096, 0.555], ["N", 0.0042, 0.8371, 0.5543], ["N", 0.9946, 0.3297, 0.5554], ["Ga", 0.1669, 0.6656, 0.5147], ["Ga", 0.3326, 0.0003, 0.5136], ["Ga", 0.1672, 0.1671, 0.5136], ["Ga", 0.3347, 0.5008, 0.5149], ["Ga", 0.5, 0.8309, 0.5146], ["Ga", 0.5004, 0.3326, 0.5151], ["Ga", 0.667, 0.6677, 0.5149], ["Ga", 0.8318, 0.9992, 0.5143], ["Ga", 0.6672, 0.1674, 0.5129], ["Ga", 0.8344, 0.502, 0.5149], ["Ga", 0.0001, 0.8334, 0.5145], ["Ga", 0.9986, 0.3323, 0.5151], ["N", 0.0, 0.5, 0.5013], ["N", 0.1667, 0.8333, 0.5013], ["N", 0.0, 0.0, 0.5013], ["N", 0.1667, 0.3333, 0.5013], ["N", 0.3333, 0.6667, 0.5013], ["N", 0.3333, 0.1667, 0.5013], ["N", 0.5, 0.5, 0.5013], ["N", 0.6667, 0.8333, 0.5013], ["N", 0.5, 0.0, 0.5013], ["N", 0.6667, 0.3333, 0.5013], ["N", 0.8333, 0.6667, 0.5013], ["N", 0.8333, 0.1667, 0.5013], ["Ga", 0.0, 0.5, 0.4618], ["Ga", 0.1667, 0.8333, 0.4618], ["Ga", 0.0, 0.0, 0.4618], ["Ga", 0.1667, 0.3333, 0.4618], ["Ga", 0.3333, 0.6667, 0.4618], ["Ga", 0.3333, 0.1667, 0.4618], ["Ga", 0.5, 0.5, 0.4618], ["Ga", 0.6667, 0.8333, 0.4618], ["Ga", 0.5, 0.0, 0.4618], ["Ga", 0.6667, 0.3333, 0.4618], ["Ga", 0.8333, 0.6667, 0.4618], ["Ga", 0.8333, 0.1667, 0.4618], ["N", 0.1667, 0.6667, 0.4489], ["N", 0.3333, 1.0, 0.4489], ["N", 0.1667, 0.1667, 0.4489], ["N", 0.3333, 0.5, 0.4489], ["N", 0.5, 0.8333, 0.4489], ["N", 0.5, 0.3333, 0.4489], ["N", 0.6667, 0.6667, 0.4489], ["N", 0.8333, 1.0, 0.4489], ["N", 0.6667, 0.1667, 0.4489], ["N", 0.8333, 0.5, 0.4489], ["N", 0.0, 0.8333, 0.4489], ["N", 1.0, 0.3333, 0.4489], ["Ga", 0.1667, 0.6667, 0.4093], ["Ga", 0.3333, 1.0, 0.4093], ["Ga", 0.1667, 0.1667, 0.4093], ["Ga", 0.3333, 0.5, 0.4093], ["Ga", 0.5, 0.8333, 0.4093], ["Ga", 0.5, 0.3333, 0.4093], ["Ga", 0.6667, 0.6667, 0.4093], ["Ga", 0.8333, 1.0, 0.4093], ["Ga", 0.6667, 0.1667, 0.4093], ["Ga", 0.8333, 0.5, 0.4093], ["Ga", 0.0, 0.8333, 0.4093], ["Ga", 1.0, 0.3333, 0.4093], ["N", 0.0, 0.5, 0.3964], ["N", 0.1667, 0.8333, 0.3964], ["N", 0.0, 0.0, 0.3964], ["N", 0.1667, 0.3333, 0.3964], ["N", 0.3333, 0.6667, 0.3964], ["N", 0.3333, 0.1667, 0.3964], ["N", 0.5, 0.5, 0.3964], ["N", 0.6667, 0.8333, 0.3964], ["N", 0.5, 0.0, 0.3964], ["N", 0.6667, 0.3333, 0.3964], ["N", 0.8333, 0.6667, 0.3964], ["N", 0.8333, 0.1667, 0.3964], ["Ga", 0.0, 0.5, 0.3569], ["Ga", 0.1667, 0.8333, 0.3569], ["Ga", 0.0, 0.0, 0.3569], ["Ga", 0.1667, 0.3333, 0.3569], ["Ga", 0.3333, 0.6667, 0.3569], ["Ga", 0.3333, 0.1667, 0.3569], ["Ga", 0.5, 0.5, 0.3569], ["Ga", 0.6667, 0.8333, 0.3569], ["Ga", 0.5, 0.0, 0.3569], ["Ga", 0.6667, 0.3333, 0.3569], ["Ga", 0.8333, 0.6667, 0.3569], ["Ga", 0.8333, 0.1667, 0.3569], ["N", 0.1667, 0.6667, 0.344], ["N", 0.3333, 1.0, 0.344], ["N", 0.1667, 0.1667, 0.344], ["N", 0.3333, 0.5, 0.344], ["N", 0.5, 0.8333, 0.344], ["N", 0.5, 0.3333, 0.344], ["N", 0.6667, 0.6667, 0.344], ["N", 0.8333, 1.0, 0.344], ["N", 0.6667, 0.1667, 0.344], ["N", 0.8333, 0.5, 0.344], ["N", 0.0, 0.8333, 0.344], ["N", 1.0, 0.3333, 0.344], ["H", 0.3333, 1.0, 0.3234], ["H", 0.1667, 0.1667, 0.3234], ["H", 0.3333, 0.5, 0.3234], ["H", 0.5, 0.8333, 0.3234], ["H", 0.6667, 0.6667, 0.3234], ["H", 0.6667, 0.1667, 0.3234], ["H", 0.8333, 0.5, 0.3234], ["H", 0.0, 0.8333, 0.3234], ["H", 1.0, 0.3333, 0.3234], ["Ga", 0.004, 0.5027, 0.0002], ["Ga", 0.1693, 0.8462, 0.0006], ["Ga", 0.9909, 0.992, 0.0003], ["Ga", 0.1631, 0.3283, 0.9998], ["Ga", 0.3362, 0.6698, 0.0004], ["Ga", 0.3276, 0.159, 0.9963], ["Ga", 0.4969, 0.4927, 0.0046], ["Ga", 0.6642, 0.8352, 0.9983], ["Ga", 0.5017, 0.0061, 0.0013], ["Ga", 0.6706, 0.3348, 0.0009], ["Ga", 0.8349, 0.6654, 0.9997], ["Ga", 0.8337, 0.1678, 0.9993], ["N", 0.1718, 0.6753, 0.0121], ["N", 0.338, 0.0061, 0.0143], ["N", 0.1626, 0.1618, 0.0118], ["N", 0.3323, 0.4992, 0.0127], ["N", 0.4991, 0.8353, 0.0128], ["N", 0.5023, 0.3302, 0.0132], ["N", 0.6648, 0.6659, 0.0115], ["N", 0.8278, 0.9989, 0.0128], ["N", 0.6706, 0.1707, 0.0139], ["N", 0.8364, 0.4999, 0.0132], ["N", 0.9961, 0.8288, 0.0141], ["N", 0.0002, 0.3334, 0.0132], ["Ga", 0.1673, 0.6686, 0.052], ["Ga", 0.3341, 0.0015, 0.0527], ["Ga", 0.1666, 0.1657, 0.0515], ["Ga", 0.3319, 0.4997, 0.0528], ["Ga", 0.5, 0.8341, 0.0523], ["Ga", 0.5, 0.3308, 0.0527], ["Ga", 0.6679, 0.6682, 0.0522], ["Ga", 0.8326, 0.0004, 0.0521], ["Ga", 0.6676, 0.1673, 0.0527], ["Ga", 0.8339, 0.5, 0.0524], ["Ga", 0.9997, 0.8328, 0.0528], ["Ga", 0.9993, 0.3328, 0.0522], ["N", 0.0, 0.5, 0.0654], ["N", 0.1667, 0.8333, 0.0654], ["N", 0.0, 0.0, 0.0654], ["N", 0.1667, 0.3333, 0.0654], ["N", 0.3333, 0.6667, 0.0654], ["N", 0.3333, 0.1667, 0.0654], ["N", 0.5, 0.5, 0.0654], ["N", 0.6667, 0.8333, 0.0654], ["N", 0.5, 0.0, 0.0654], ["N", 0.6667, 0.3333, 0.0654], ["N", 0.8333, 0.6667, 0.0654], ["N", 0.8333, 0.1667, 0.0654], ["Ga", 0.0, 0.5, 0.1049], ["Ga", 0.1667, 0.8333, 0.1049], ["Ga", 0.0, 0.0, 0.1049], ["Ga", 0.1667, 0.3333, 0.1049], ["Ga", 0.3333, 0.6667, 0.1049], ["Ga", 0.3333, 0.1667, 0.1049], ["Ga", 0.5, 0.5, 0.1049], ["Ga", 0.6667, 0.8333, 0.1049], ["Ga", 0.5, 0.0, 0.1049], ["Ga", 0.6667, 0.3333, 0.1049], ["Ga", 0.8333, 0.6667, 0.1049], ["Ga", 0.8333, 0.1667, 0.1049], ["N", 0.1667, 0.6667, 0.1178], ["N", 0.3333, 1.0, 0.1178], ["N", 0.1667, 0.1667, 0.1178], ["N", 0.3333, 0.5, 0.1178], ["N", 0.5, 0.8333, 0.1178], ["N", 0.5, 0.3333, 0.1178], ["N", 0.6667, 0.6667, 0.1178], ["N", 0.8333, 1.0, 0.1178], ["N", 0.6667, 0.1667, 0.1178], ["N", 0.8333, 0.5, 0.1178], ["N", 0.0, 0.8333, 0.1178], ["N", 1.0, 0.3333, 0.1178], ["Ga", 0.1667, 0.6667, 0.1574], ["Ga", 0.3333, 1.0, 0.1574], ["Ga", 0.1667, 0.1667, 0.1574], ["Ga", 0.3333, 0.5, 0.1574], ["Ga", 0.5, 0.8333, 0.1574], ["Ga", 0.5, 0.3333, 0.1574], ["Ga", 0.6667, 0.6667, 0.1574], ["Ga", 0.8333, 1.0, 0.1574], ["Ga", 0.6667, 0.1667, 0.1574], ["Ga", 0.8333, 0.5, 0.1574], ["Ga", 0.0, 0.8333, 0.1574], ["Ga", 1.0, 0.3333, 0.1574], ["N", 0.0, 0.5, 0.1703], ["N", 0.1667, 0.8333, 0.1703], ["N", 0.0, 0.0, 0.1703], ["N", 0.1667, 0.3333, 0.1703], ["N", 0.3333, 0.6667, 0.1703], ["N", 0.3333, 0.1667, 0.1703], ["N", 0.5, 0.5, 0.1703], ["N", 0.6667, 0.8333, 0.1703], ["N", 0.5, 0.0, 0.1703], ["N", 0.6667, 0.3333, 0.1703], ["N", 0.8333, 0.6667, 0.1703], ["N", 0.8333, 0.1667, 0.1703], ["Ga", 0.0, 0.5, 0.2098], ["Ga", 0.1667, 0.8333, 0.2098], ["Ga", 0.0, 0.0, 0.2098], ["Ga", 0.1667, 0.3333, 0.2098], ["Ga", 0.3333, 0.6667, 0.2098], ["Ga", 0.3333, 0.1667, 0.2098], ["Ga", 0.5, 0.5, 0.2098], ["Ga", 0.6667, 0.8333, 0.2098], ["Ga", 0.5, 0.0, 0.2098], ["Ga", 0.6667, 0.3333, 0.2098], ["Ga", 0.8333, 0.6667, 0.2098], ["Ga", 0.8333, 0.1667, 0.2098], ["N", 0.1667, 0.6667, 0.2228], ["N", 0.3333, 1.0, 0.2228], ["N", 0.1667, 0.1667, 0.2228], ["N", 0.3333, 0.5, 0.2228], ["N", 0.5, 0.8333, 0.2228], ["N", 0.5, 0.3333, 0.2228], ["N", 0.6667, 0.6667, 0.2228], ["N", 0.8333, 1.0, 0.2228], ["N", 0.6667, 0.1667, 0.2228], ["N", 0.8333, 0.5, 0.2228], ["N", 0.0, 0.8333, 0.2228], ["N", 1.0, 0.3333, 0.2228], ["H", 0.3333, 1.0, 0.2434], ["H", 0.1667, 0.1667, 0.2434], ["H", 0.3333, 0.5, 0.2434], ["H", 0.5, 0.8333, 0.2434], ["H", 0.6667, 0.6667, 0.2434], ["H", 0.6667, 0.1667, 0.2434], ["H", 0.8333, 0.5, 0.2434], ["H", 0.0, 0.8333, 0.2434], ["H", 1.0, 0.3333, 0.2434], ["O", 0.1644, 0.3001, 0.7038], ["O", 0.6122, 0.4558, 0.8231], ["O", 0.2853, 0.1321, 0.6964], ["O", 0.5591, 0.4876, 0.6023], ["Ge", 0.6477, 0.6444, 0.6191], ["O", 0.7912, 0.9951, 0.8354], ["O", 0.9336, 0.934, 0.9656], ["O", 0.8858, 0.8994, 0.7894], ["Al", 0.7123, 0.9855, 0.7364], ["O", 0.6192, 0.772, 0.6054], ["O", 0.3871, 0.2328, 0.9055], ["O", 0.2458, 0.5778, 0.6968], ["O", 0.1573, 0.3439, 0.963], ["O", 0.5802, 0.6258, 0.7089], ["Ge", 0.5046, 0.5126, 0.9076], ["Ge", 0.5384, 0.3782, 0.8544], ["Ge", 0.6547, 0.676, 0.7408], ["Ge", 0.8321, 0.443, 0.6826], ["Ge", 0.1639, 0.682, 0.6932], ["Ge", 0.3051, 0.2543, 0.9338], ["Ge", 0.518, 0.3712, 0.7705], ["O", 0.8395, 0.7567, 0.7404], ["Ge", 0.9338, 0.8981, 0.6245], ["O", 0.1939, 0.7091, 0.6554], ["Ge", 0.7754, 0.0519, 0.6291], ["O", 0.227, 0.8664, 0.6953], ["O", 0.0401, 0.5221, 0.964], ["O", 0.0564, 0.8258, 0.9227], ["O", 0.5867, 0.7882, 0.8031], ["O", 0.5079, 0.0484, 0.9655], ["O", 0.6911, 0.4598, 0.6942], ["O", 0.5121, 0.4992, 0.873], ["O", 0.5826, 0.2724, 0.7831], ["Ge", 0.1897, 0.6069, 0.6286], ["O", 0.1958, 0.9562, 0.9698], ["Ge", 0.9281, 0.7864, 0.7715], ["O", 0.5772, 0.0252, 0.8083], ["O", 0.3011, 0.4599, 0.7475], ["O", 0.887, 0.5408, 0.84], ["Ge", 0.1661, 0.4921, 0.9495], ["O", 0.3486, 0.0083, 0.7426], ["O", 0.7631, 0.2344, 0.8368], ["Al", 0.6561, 0.1703, 0.7833], ["O", 0.6788, 0.9854, 0.7027], ["O", 0.9535, 0.3976, 0.8765], ["Ge", 0.0722, 0.9513, 0.9465], ["O", 0.4386, 0.8516, 0.9216], ["O", 0.0239, 0.3918, 0.7368], ["O", 0.8615, 0.6286, 0.7895], ["O", 0.1071, 0.8525, 0.7699], ["O", 0.9903, 0.0276, 0.6004], ["O", 0.4266, 0.4022, 0.6709], ["Ge", 0.3173, 0.1415, 0.7338], ["Ge", 0.2395, 0.8326, 0.7539], ["O", 0.3439, 0.9808, 0.8907], ["Ge", 0.494, 0.7524, 0.9394], ["O", 0.606, 0.553, 0.7666], ["O", 0.3775, 0.2678, 0.9657], ["O", 0.8408, 0.6411, 0.9635], ["Al", 0.3114, 0.1222, 0.8779], ["Ge", 0.7688, 0.5032, 0.9415], ["O", 0.3379, 0.6435, 0.9608], ["O", 0.6161, 0.8099, 0.7497], ["O", 0.8246, 0.4343, 0.648], ["O", 0.6172, 0.4842, 0.9278], ["Ge", 0.3479, 0.0172, 0.6803], ["O", 0.0764, 0.9131, 0.6417], ["O", 0.8287, 0.9425, 0.6443], ["O", 0.1376, 0.9852, 0.8733], ["Ge", 0.7612, 0.8534, 0.815], ["O", 0.6631, 0.3555, 0.873], ["Ge", 0.2623, 0.2725, 0.6807], ["O", 0.5434, 0.6847, 0.9129], ["Ge", 0.6722, 0.0537, 0.8391], ["Ge", 0.5053, 0.9905, 0.8991], ["O", 0.3647, 0.0343, 0.646], ["Ge", 0.9498, 0.2566, 0.7611], ["Ge", 0.5929, 0.53, 0.6821], ["O", 0.876, 0.5067, 0.916], ["O", 0.6984, 0.3395, 0.9612], ["Ge", 0.2316, 0.9761, 0.6219], ["O", 0.515, 0.1093, 0.6932], ["O", 0.0305, 0.515, 0.6069], ["O", 0.8355, 0.7255, 0.608], ["O", 0.8119, 0.1668, 0.9624], ["O", 0.6662, 0.0796, 0.6501], ["O", 0.1789, 0.6953, 0.7321], ["O", 0.6268, 0.8295, 0.9623], ["Ge", 0.2327, 0.3081, 0.7683], ["O", 0.0825, 0.2794, 0.7841], ["O", 0.7688, 0.3076, 0.5951], ["Ge", 0.7866, 0.5926, 0.8213], ["O", 0.8321, 0.2736, 0.7806], ["O", 0.8815, 0.0959, 0.7454], ["O", 0.6378, 0.1418, 0.9149], ["O", 0.3427, 0.4252, 0.9248], ["O", 0.5707, 0.9767, 0.8679], ["O", 0.8053, 0.2807, 0.6943], ["Ge", 0.6642, 0.1632, 0.95], ["Ge", 0.1171, 0.2991, 0.6309], ["O", 0.3937, 0.2169, 0.8496], ["O", 0.3254, 0.6623, 0.606], ["O", 0.1578, 0.5199, 0.9153], ["O", 0.6636, 0.641, 0.6541], ["O", 0.7153, 0.0356, 0.5963], ["O", 0.3485, 0.8053, 0.7774], ["O", 0.9272, 0.234, 0.6284], ["O", 0.1829, 0.1496, 0.75], ["O", 0.3684, 0.3335, 0.7894], ["O", 0.9804, 0.5851, 0.695], ["Al", 0.8781, 0.3731, 0.6222], ["O", 0.4649, 0.3066, 0.7368], ["Ge", 0.5272, 0.8729, 0.7812], ["Ge", 0.186, 0.4503, 0.7217], ["Ge", 0.6718, 0.1141, 0.6849], ["O", 0.7791, 0.7347, 0.8355], ["O", 0.1119, 0.6962, 0.8816], ["O", 0.2981, 0.1255, 0.6025], ["Ge", 0.8148, 0.3808, 0.8569], ["Ge", 0.1459, 0.8592, 0.8921], ["O", 0.1358, 0.1124, 0.9302], ["Ge", 0.0266, 0.5362, 0.8992], ["O", 0.6107, 0.026, 0.7597], ["O", 0.1599, 0.4549, 0.647], ["O", 0.1588, 0.1977, 0.6521], ["O", 0.1959, 0.8306, 0.6025], ["O", 0.1993, 0.3339, 0.6009]]}, "definitions": "The barrier for holes is the channel's valence edge less the insulator's, and that for electrons is the insulator's conduction edge less the channel's. By our own rule, the glass's valence edge passes over one filled level for every 20 anions, which in oxides usually puts it 0.2 to 0.7 eV under the highest, and with nitrogen can put it further. Its conduction edge passes over up to as many empty levels that are spread over fewer than ten atoms.", "run_times": ["r²SCAN and HSE06 on the channel's crystal (4 atoms): 11 s on 16 vCPUs (Intel Xeon).", "melt, quench and vibrations of the glass with PET-MAD, 6 runs (115 atoms): 907 to 3,920 s each on 4 vCPUs (AMD EPYC, Intel Xeon).", "r²SCAN relaxation of the glass in the DFT code, 6 runs (115 atoms): 128 to 476 s each on 16 vCPUs (AMD EPYC, Intel Xeon).", "levels of the glass in the DFT code, once with HSE06 and twice with dielectric-dependent PBE0, 6 runs (115 atoms): 392 to 1,211 s each on 16 vCPUs (AMD EPYC).", "melt and quench of the insulator on the channel with PET-MAD, 10 runs (295 atoms): 743 to 2,589 s each on 16 vCPUs (AMD EPYC, Intel Xeon).", "r²SCAN relaxation of the stack in the DFT code, 10 runs (385 atoms): 401 to 747 s each on 16 vCPUs (AMD EPYC)."]}